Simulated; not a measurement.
{"material": "amorphous SiO₂/largely crystalline HfO₂ with an oxide layer of 50% Ba and 50% Sr", "family": "dipole layers between amorphous silica and largely crystalline hafnia", "design": {"dopant": "Ba", "codopant": "Sr", "share": 50}, "added_cations_1e14_per_cm2": {"Ba": 3.63, "Sr": 3.63}, "method": "Learned potentials made this structure. NEP89 quenched the two films, and PET-MAD relaxed them, and then, with every mass set to 25 u, melted the middle of the stack at 5000 K, held it at 3200 K for 4.5 ps, cooled it to 1400 K in 9 ps and then to 100 K, and relaxed it. r²SCAN at 500 eV (PAW, Γ point, dipole correction) then relaxed it for up to 12 steps, towards 0.12 eV/Å. Atoms tagged 0 stayed where the potentials put them, and those tagged 2 moved as one body. The undoped stacks' and crystalline oxides' values were calculated beforehand in the DFT code, with the same PAW files. A threshold shift is the vacuum step of a blank, which is the same stack with a layer of HfO₂, less this stack's.", "check_against_measurements": "This method missed its check: for six elements, differences between mean shifts were 0.32 V off, where 0.25 was allowed and predicting no change gives 0.44. That supports a large change's direction, and not its size. The other quantities are unchecked. No measured shift was compared for Ba. Measured with Sr alone, in other stacks: the most negative of five caps of unknown dose (Kirsch et al., Applied Physics Letters, 2008), whose shifts were 0.25 to 0.6 V in size (Sivasubramani et al., VLSI Symposium 2007).", "limits": "There is no silicon channel, gate metal or fixed charge, and the layer was put at the interface by hand. The potentials have no explicit long-range electrostatics. PET-MAD's energies favour large dipoles more than r²SCAN's do, so it probably exaggerates differences between layers. The slab's free faces can set its gap. The melt's height is fixed by an assumed volume for each oxide, which the added thickness mostly repeats.", "note": "This is one small glass. Its step scatters from glass to glass by 0.6 to 1.2 V, depending on the layer, so only the mean of many is a prediction. A state's shares are as the DFT code divides it among the atoms, and another division would give other shares.", "zero_of_the_shifts": "The blank only adds HfO₂ to HfO₂, which should shift nothing, yet its vacuum step lies 0.26 ± 0.05 V from that of the stack with no layer, for an unknown cause. So the zero of these shifts is unsure by about that much, and those from the blank were mostly more negative than the measured ones.", "threshold_shift_of_all_cells_V": {"mean": -1.174, "standard_error": 0.09, "cells": 127, "mean_from_the_stack_with_no_layer": -0.912}, "r2SCAN": {"vacuum_step_hafnia_less_silica_eV": 0.35, "slab_gap_eV": 3.894, "highest_filled_state_shares": {"O": 0.94, "Si": 0.0, "Hf": 0.04, "Sr": 0.0, "Ba": 0.02}, "lowest_empty_state_shares": {"O": 0.74, "Si": 0.21, "Hf": 0.01, "Sr": 0.01, "Ba": 0.03}, "threshold_shift_V": -2.127, "largest_force_left_eV_per_angstrom": 0.094, "dopants": {"Ba": {"effective_coordination_number": 5.5, "oxygen_bond_angstrom": 2.724, "share_of_its_oxygens_on_Si": 0.45, "share_of_its_oxygens_on_Hf": 0.6}, "Sr": {"effective_coordination_number": 5.47, "oxygen_bond_angstrom": 2.552, "share_of_its_oxygens_on_Si": 0.42, "share_of_its_oxygens_on_Hf": 0.63}}, "Si_O_Si_bridges": 44, "oxygens_on_one_Si": 8, "O_O_bonds": 0}, "structure_from_the_learned_potentials": {"cell_angstrom": [10.5, 10.5, 30.0], "elements": "O O Si O Si Si Si O O O O Si O O O O O O O Si O Si O Si O Si Si O O Si O Si O O O O O Si O O Si O Si Si O O Si O O O O Si Si O O O Si O Si O O O O O O O O Si O Si Si O O O O O Hf O O Hf Hf Hf O O Hf O O O O O Hf O O Hf Hf Hf Hf O O O O O Hf O Hf O O O Hf O O O O O O O Hf Hf Hf Hf Hf O Hf Hf O O O O O O Hf O O Hf O O O Hf O O Hf O O O Sr O O Ba O Sr Ba O Sr O Sr O Ba O Ba O", "tags": "1010111001001001011010101001001001000011101110100000010011100111011000101121211111112112222112121211112112212112222211111121211111112111122111111111111111111111", "positions_angstrom": [[3.577, 1.245, 10.118], [4.858, 1.587, 7.77], [4.969, 6.826, 9.67], [4.294, 5.002, 6.848], [10.076, 0.331, 11.447], [2.682, 0.665, 11.46], [8.883, 6.657, 11.227], [9.667, 4.363, 6.252], [8.791, 8.791, 8.396], [10.178, 3.938, 10.603], [9.619, 6.216, 7.916], [8.195, 3.984, 6.873], [1.947, 4.997, 11.385], [8.882, 0.385, 5.301], [7.023, 5.058, 6.517], [9.197, 0.325, 9.967], [2.601, 3.229, 6.036], [2.773, 7.151, 12.567], [7.743, 3.025, 10.882], [2.325, 1.642, 6.137], [10.033, 6.017, 12.171], [7.65, 1.052, 6.147], [6.961, 9.776, 12.0], [9.894, 7.629, 8.652], [6.576, 1.872, 12.789], [5.708, 5.776, 7.105], [1.197, 8.036, 6.376], [8.141, 5.549, 10.334], [0.794, 8.129, 7.974], [0.125, 5.529, 6.822], [5.854, 8.006, 10.364], [8.999, 10.402, 8.401], [2.305, 1.253, 7.74], [3.268, 9.622, 11.631], [0.942, 1.291, 5.394], [7.701, 0.554, 7.699], [5.988, 5.991, 8.692], [3.509, 1.893, 8.647], [7.741, 7.327, 12.151], [5.173, 8.142, 12.925], [3.29, 5.653, 12.096], [0.524, 9.231, 5.524], [6.428, 8.306, 11.876], [3.536, 8.563, 12.892], [0.462, 4.02, 13.341], [8.339, 3.732, 8.47], [0.46, 4.679, 11.857], [3.242, 3.494, 8.656], [4.696, 9.592, 7.213], [5.389, 7.23, 6.443], [7.774, 2.646, 6.094], [4.857, 0.524, 6.512], [4.173, 8.086, 7.121], [9.336, 5.709, 14.916], [3.883, 7.493, 8.614], [3.593, 0.827, 5.528], [8.647, 4.053, 10.028], [3.872, 4.77, 13.267], [9.662, 4.248, 14.388], [1.544, 5.079, 7.482], [6.196, 0.616, 5.613], [9.286, 1.51, 12.3], [2.996, 1.489, 12.766], [9.829, 7.538, 10.246], [0.556, 6.672, 5.755], [10.222, 9.613, 12.442], [4.304, 5.912, 10.802], [10.387, 0.167, 5.881], [2.803, 8.039, 6.26], [2.924, 4.26, 7.251], [7.997, 2.511, 12.465], [10.269, 0.291, 7.491], [5.006, 2.741, 21.414], [8.529, 0.987, 21.889], [6.087, 4.5, 22.875], [7.148, 2.197, 15.599], [1.812, 6.247, 23.852], [4.971, 6.292, 21.386], [2.522, 10.083, 18.437], [1.382, 6.224, 20.068], [9.495, 9.415, 16.893], [3.699, 1.127, 17.573], [4.824, 2.843, 17.208], [8.466, 8.028, 21.899], [9.498, 0.998, 23.63], [7.538, 2.672, 20.292], [5.209, 1.03, 19.204], [6.086, 1.0, 22.882], [8.284, 2.748, 23.977], [3.142, 7.998, 23.814], [6.975, 6.253, 22.257], [7.87, 0.853, 18.146], [9.812, 6.19, 18.986], [1.813, 9.744, 23.856], [4.013, 8.018, 21.947], [6.976, 2.749, 22.258], [1.363, 2.8, 20.156], [8.282, 6.242, 23.972], [0.336, 4.502, 20.552], [2.225, 6.304, 18.278], [10.022, 9.734, 19.022], [0.371, 7.95, 20.541], [9.499, 4.498, 23.617], [7.557, 9.788, 20.299], [6.042, 2.963, 18.763], [3.138, 0.996, 23.803], [0.061, 2.74, 22.914], [5.091, 10.1, 16.94], [6.976, 9.75, 22.26], [8.486, 4.429, 21.872], [2.491, 6.262, 22.033], [8.281, 9.744, 23.983], [0.06, 6.246, 22.916], [0.06, 9.744, 22.925], [6.085, 8.0, 22.884], [0.773, 4.493, 24.69], [4.02, 4.522, 21.896], [4.149, 1.001, 22.059], [8.625, 2.294, 16.733], [8.887, 4.494, 19.782], [4.305, 6.316, 18.978], [2.386, 2.431, 18.571], [9.498, 7.998, 23.626], [8.884, 7.853, 19.839], [3.14, 4.5, 23.802], [2.953, 7.852, 20.181], [5.01, 9.765, 21.447], [2.552, 9.87, 21.904], [10.045, 3.318, 15.655], [5.43, 4.682, 19.359], [6.208, 9.759, 18.612], [7.648, 6.221, 20.295], [0.772, 0.998, 24.699], [9.053, 0.937, 19.868], [8.365, 8.597, 15.481], [9.914, 2.656, 19.106], [9.65, 0.67, 16.041], [1.811, 2.745, 23.85], [0.771, 7.993, 24.697], [5.348, 8.051, 19.016], [1.488, 9.596, 20.032], [2.919, 4.675, 20.18], [7.803, 3.895, 17.986], [2.551, 2.608, 21.913], [1.261, 0.577, 14.535], [0.655, 0.92, 20.557], [4.562, 6.222, 17.044], [6.728, 10.334, 14.636], [3.047, 9.147, 14.282], [10.194, 7.789, 14.056], [6.264, 0.819, 10.321], [0.645, 8.742, 16.135], [3.053, 8.341, 16.644], [2.927, 1.608, 15.826], [4.66, 2.71, 14.158], [8.411, 3.733, 13.428], [7.268, 6.32, 16.579], [1.109, 0.776, 10.996], [2.488, 4.255, 16.631], [7.938, 8.423, 18.1]]}, "structure_after_r2SCAN": {"cell_angstrom": [10.5, 10.5, 30.0], "elements": "O O Si O Si Si Si O O O O Si O O O O O O O Si O Si O Si O Si Si O O Si O Si O O O O O Si O O Si O Si Si O O Si O O O O Si Si O O O Si O Si O O O O O O O O Si O Si Si O O O O O Hf O O Hf Hf Hf O O Hf O O O O O Hf O O Hf Hf Hf Hf O O O O O Hf O Hf O O O Hf O O O O O O O Hf Hf Hf Hf Hf O Hf Hf O O O O O O Hf O O Hf O O O Hf O O Hf O O O Sr O O Ba O Sr Ba O Sr O Sr O Ba O Ba O", "tags": "1010111001001001011010101001001001000011101110100000010011100111011000101121211111112112222112121211112112212112222211111121211111112111122111111111111111111111", "positions_angstrom": [[3.595, 1.238, 10.096], [4.858, 1.587, 7.77], [4.989, 6.846, 9.665], [4.294, 5.002, 6.848], [10.097, 0.338, 11.414], [2.705, 0.659, 11.432], [8.894, 6.663, 11.227], [9.667, 4.363, 6.252], [8.791, 8.791, 8.396], [10.233, 3.966, 10.496], [9.619, 6.216, 7.916], [8.195, 3.984, 6.873], [1.999, 5.032, 11.265], [8.882, 0.385, 5.301], [7.023, 5.058, 6.517], [9.203, 0.349, 9.95], [2.601, 3.229, 6.036], [2.769, 7.16, 12.488], [7.81, 3.018, 10.856], [2.325, 1.642, 6.137], [10.075, 6.004, 12.118], [7.65, 1.052, 6.147], [6.976, 9.789, 11.976], [9.894, 7.629, 8.652], [6.642, 1.909, 12.76], [5.708, 5.776, 7.105], [1.197, 8.036, 6.376], [8.152, 5.554, 10.331], [0.794, 8.129, 7.974], [0.125, 5.529, 6.822], [5.873, 8.036, 10.331], [8.999, 10.402, 8.401], [2.305, 1.253, 7.74], [3.293, 9.616, 11.543], [0.942, 1.291, 5.394], [7.701, 0.554, 7.699], [5.988, 5.991, 8.692], [3.509, 1.893, 8.647], [7.735, 7.326, 12.128], [5.162, 8.157, 12.88], [3.311, 5.664, 12.052], [0.524, 9.231, 5.524], [6.435, 8.321, 11.855], [3.528, 8.576, 12.82], [0.575, 3.985, 13.202], [8.339, 3.732, 8.47], [0.523, 4.694, 11.749], [3.242, 3.494, 8.656], [4.696, 9.592, 7.213], [5.389, 7.23, 6.443], [7.774, 2.646, 6.094], [4.857, 0.524, 6.512], [4.173, 8.086, 7.121], [9.596, 5.702, 14.86], [3.883, 7.493, 8.614], [3.593, 0.827, 5.528], [8.677, 4.072, 10.009], [3.857, 4.796, 13.248], [9.811, 4.244, 14.281], [1.544, 5.079, 7.482], [6.196, 0.616, 5.613], [9.346, 1.524, 12.296], [3.044, 1.491, 12.717], [9.837, 7.542, 10.24], [0.556, 6.672, 5.755], [10.227, 9.595, 12.369], [4.366, 5.913, 10.797], [10.387, 0.167, 5.881], [2.803, 8.039, 6.26], [2.924, 4.26, 7.251], [8.063, 2.542, 12.444], [10.269, 0.291, 7.491], [4.947, 2.894, 21.213], [8.465, 1.136, 21.657], [6.026, 4.654, 22.637], [7.188, 2.387, 15.473], [1.751, 6.4, 23.614], [4.926, 6.444, 21.123], [2.48, 10.26, 18.259], [1.34, 6.38, 19.821], [9.518, 9.431, 16.706], [3.642, 1.284, 17.4], [4.799, 2.982, 16.926], [8.397, 8.175, 21.662], [9.436, 1.151, 23.392], [7.499, 2.831, 20.058], [5.143, 1.209, 18.988], [6.024, 1.153, 22.644], [8.222, 2.901, 23.738], [3.081, 8.152, 23.575], [6.914, 6.406, 22.019], [7.771, 1.052, 17.97], [9.752, 6.361, 18.735], [1.751, 9.897, 23.618], [3.95, 8.167, 21.709], [6.915, 2.902, 22.019], [1.299, 2.938, 19.916], [8.22, 6.396, 23.734], [0.289, 4.649, 20.29], [2.191, 6.447, 18.029], [9.967, 9.872, 18.8], [0.305, 8.091, 20.328], [9.438, 4.652, 23.379], [7.516, 9.932, 20.066], [6.045, 3.085, 18.469], [3.077, 1.149, 23.565], [-0.0, 2.893, 22.676], [5.077, 10.265, 16.72], [6.914, 9.903, 22.022], [8.427, 4.592, 21.632], [2.439, 6.415, 21.797], [8.22, 9.897, 23.745], [-0.001, 6.399, 22.678], [-0.002, 9.897, 22.687], [6.024, 8.153, 22.646], [0.711, 4.646, 24.452], [3.967, 4.672, 21.674], [4.101, 1.154, 21.827], [8.669, 2.401, 16.61], [8.837, 4.658, 19.552], [4.27, 6.405, 18.766], [2.357, 2.614, 18.351], [9.436, 8.152, 23.388], [8.827, 8.005, 19.621], [3.079, 4.653, 23.564], [2.883, 8.002, 19.94], [4.961, 9.917, 21.188], [2.497, 10.012, 21.669], [10.191, 3.235, 15.484], [5.42, 4.771, 19.109], [6.14, 9.898, 18.416], [7.59, 6.373, 20.049], [0.711, 1.152, 24.461], [8.996, 1.081, 19.659], [8.5, 8.527, 15.266], [9.862, 2.778, 18.829], [9.497, 0.677, 15.846], [1.75, 2.898, 23.612], [0.71, 8.146, 24.459], [5.244, 8.207, 18.759], [1.429, 9.733, 19.833], [2.912, 4.875, 19.926], [7.811, 4.064, 17.747], [2.488, 2.779, 21.664], [1.187, 0.725, 14.437], [0.586, 1.069, 20.332], [4.564, 6.316, 16.839], [6.919, 10.417, 14.591], [2.955, 9.17, 14.166], [10.459, 7.787, 13.978], [6.262, 0.88, 10.362], [0.724, 8.872, 16.015], [3.124, 8.49, 16.547], [2.87, 1.717, 15.66], [4.73, 2.732, 14.21], [8.518, 3.805, 13.331], [7.29, 6.397, 16.366], [1.13, 0.78, 10.968], [2.494, 4.444, 16.358], [7.858, 8.581, 17.87]]}, "run_times": ["melt and quench of 2 cells with the learned potential PET-MAD, 64 runs (160 atoms): 2,020 to 5,320 s each on 4 vCPUs (AMD EPYC, Intel Xeon).", "r²SCAN relaxation, 127 runs (160 atoms): 115 to 1,219 s each on 16 vCPUs (AMD EPYC, Intel Xeon).", "HSE06 single point, 4 runs (160 atoms): 393 to 486 s each on 16 vCPUs (AMD EPYC)."]}